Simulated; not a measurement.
{"formula": "Rb3Ca2UO6", "space_group": "C2/m", "property": "band gap", "method": {"name": "HSE06, without phonons or spin–orbit coupling", "program": "dft", "known_error": "We have no test on such magnets, and in our tests on four magnetic dioxides of actinides HSE06 missed the measured gap by 0.3 eV on average."}, "notes": ["The least direct gap is taken within one spin.", "Spin–orbit coupling, which is left out, splits a partly filled f shell, and may change this gap markedly.", "Coordinates of k are in the reciprocal axes of the conventional cell.", "The remaining notes are on the crystal's structure and ground state.", "The ground state's moments on uranium are the spins alone, without the orbital moments that spin–orbit coupling brings. The real moments on uranium, and their order, may be quite different, or they may vanish.", "r²SCAN+U can choose the wrong magnetic order, or give one to a crystal that really has none."], "caution": "The crystal's structure or ground state is in some doubt; see the notes after the results.", "structure": {"cell": {"a": 6.075, "b": 10.518, "c": 6.783, "beta": 107.27}, "sites": [["Rb", "2a", 0, 0, 0], ["Rb", "4g", 0, 0.3275, 0], ["Ca", "4h", 0, 0.1665, 0.5], ["U", "2d", 0, 0.5, 0.5], ["O", "4i", 0.2555, 0, 0.6804], ["O", "8j", 0.212, 0.3475, 0.678]], "relaxed_in": "r²SCAN+U (U = 1 eV on uranium)", "starting_structure": "a calculated one from the Alexandria database"}, "values": {"band_gap_eV": 3.95, "gap_type": "indirect, but nearly direct", "valence_top_at": "zone-boundary point k = (0, 1, 0)", "conduction_bottom_at": "zone-boundary point k = (0, 0, 0.5)", "least_direct_gap_eV": 3.96, "least_direct_gap_at": "zone-boundary point k = (0, 0, 0.5)", "band_gap_with_spin_orbit_eV": null, "sizes_of_the_largest_moments_within_atomic_spheres_μB": {"U": 0.89}}, "ground_state": {"method": "r²SCAN+U", "program": "dft", "energy_above_hull_meV_per_atom": 0, "band_gap_eV": 2.77, "band_gap_with_spin_orbit_eV": 2.5, "magnetic_order": "ferromagnetic", "kind_of_order_is_decided_in_this_method": false}, "notes_on_the_results": {"notes": ["Both edges belong to the majority spin.", "HSE06 with spin–orbit coupling isn't set up here for magnets. The change that the coupling makes in r²SCAN+U would leave a gap of 3.68 eV, but what it does to this partly filled shell there needn't hold in HSE06.", "The remaining notes are on the crystal's structure and ground state.", "The magnetic order is undecided, since the lowest states are too close to rank with confidence.", "The gap depends on the order: in r²SCAN+U and on the same k-points, another state, with opposed spins and no net moment, has a gap that is 0.09 eV wider."]}, "run_times": {"this_property": ["HSE06 single point with band energies, 2 runs (12 atoms, 36 k-points, bands at 4 k-points, spin-polarised): 85 s to 2.5 min each on 16 vCPUs (Intel Xeon).", "PBEsol+U single point, 2 runs (12 atoms, 18 k-points, spin-polarised): 10 to 12 s each on 4 vCPUs (Intel Xeon).", "PBEsol+U search for the lowest filling of the orbitals (12 atoms, 18 k-points, spin-polarised, light settings): 59 s on 4 vCPUs (Intel Xeon).", "Together these used 68 vCPU-minutes."]}}